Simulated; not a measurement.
{"formula": "Sb2Se", "space_group": "P2_1/m", "property": "band gap", "method": {"name": "HSE06, without phonons or spin–orbit coupling, but for the values that name the coupling", "program": "dft", "known_error": "In our tests HSE06 closed several narrow gaps, of up to 0.3 eV, and an optical one of 0.75 eV. A zero can also be false where the real crystal has a lower symmetry."}, "notes": ["The calculation keeps the crystal's symmetry, so it could miss a gap that needs orbitals or charges to order, or atoms to pair."], "caution": "The crystal's structure or ground state is in some doubt; see the notes after the results.", "values": {"band_gap_eV": 0.0, "band_gap_with_spin_orbit_eV": 0.0}, "structure": {"cell": {"a": 4.7, "b": 4.025, "c": 9.297, "beta": 93.02}, "sites": [["Sb", "2e", 0.0107, 0.25, 0.2215], ["Sb", "2e", 0.2937, 0.25, 0.5139], ["Se", "2e", 0.6909, 0.25, 0.8805]], "relaxed_in": "r²SCAN+rVV10", "starting_structure": "a calculated one from the Alexandria database"}, "ground_state": {"method": "r²SCAN+rVV10", "program": "dft", "energy_above_hull_meV_per_atom": 75, "band_gap_eV": 0.0, "band_gap_with_spin_orbit_eV": 0.0, "magnetic_order": "none"}, "notes_on_the_results": {"notes": ["The bands touch, cross or nearly do, so any gap is under 0.05 eV.", "The band edges aren't followed once the gap has closed, so how far the bands overlap or have crossed is unknown.", "When HSE06 is made self-consistent with spin–orbit coupling, any gap is still under 0.05 eV.", "The remaining notes are on the crystal's structure and ground state.", "Another structure of this formula, one built by analogy with a form of Sb₂Te, in space group P-3m1, whose strongest bonds, judged by their lengths, form layers, lies 53 meV per atom below the crystal.", "The ground state's bands, in r²SCAN+rVV10, touch or overlap only slightly, and that functional can close a real gap."]}, "run_times": {"this_property": ["HSE06 single point with band energies (6 atoms, 96 k-points, bands at 11 k-points): 19 s on 16 vCPUs (Intel Xeon).", "HSE06+SOC single point with band energies (6 atoms, 96 k-points, bands at 1 k-point): 1.9 min on 16 vCPUs (AMD EPYC).", "Together these used 36 vCPU-minutes."]}}